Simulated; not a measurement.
{"formula": "CsZnAs", "space_group": "P-6m2", "property": "spin–orbit splittings at the band edges", "method": {"name": "r²SCAN with spin–orbit coupling", "program": "dft", "known_error": "In our tests on 11 semiconductors with no atom heavier than tellurium, r²SCAN's split-off energies were typically 5% under the measured ones (in Carrier and Wei, arXiv:cond-mat/0403409), while its gaps are usually too narrow, and its spin splittings have had only one test against measurement (Sakano et al., arXiv:1205.3005)."}, "notes": ["The bands, and so the gap, were made self-consistent with spin–orbit coupling, with no atom moved."], "caution": "The crystal's structure or ground state is in some doubt; see the notes after the results.", "structure": {"cell": {"a": 4.222, "c": 5.825}, "sites": [["Cs", "1a", 0, 0, 0], ["Zn", "1d", "1/3", "2/3", 0.5], ["As", "1f", "2/3", "1/3", 0.5]], "relaxed_in": "r²SCAN+rVV10", "starting_structure": "a calculated one, made by putting other elements into a structure from the Materials Project or the Crystallography Open Database and relaxing it with the learned potential PET-OMat"}, "values": {"r²SCAN_gap_without_the_coupling_eV": 0.83, "r²SCAN_gap_with_the_coupling_eV": 0.75, "valence_top_at": "A", "conduction_bottom_at": "Γ", "valence_spin_splitting_meV": 0, "valence_spin_splitting_coefficient_α_eV_Å": "under 0.05", "conduction_spin_splitting_meV": 0, "conduction_spin_splitting_coefficient_α_eV_Å": "under 0.05"}, "ground_state": {"method": "r²SCAN+rVV10", "program": "dft", "energy_above_hull_meV_per_atom": 0, "magnetic_order": "none"}, "notes_on_the_results": {"notes": ["Without the coupling, neither edge is a threefold level that lies clear of the other bands, so no split-off energy is given.", "Spins at the valence edge: the band's two branches lie within 1 meV of each other. Near A they have no splitting that is linear in k, or one with a coefficient under 0.05 eV Å.", "Spins at the conduction edge: the band's two branches lie within 1 meV of each other. Near Γ they have no splitting that is linear in k, or one with a coefficient under 0.05 eV Å.", "The remaining notes are on the crystal's structure and ground state.", "Only estimates put some other structures of this formula higher, so one may still be lower. They rest partly on a stored DFT result in the DFT code's r²SCAN, shifted by a fit to the scale of the DFT code's r²SCAN+rVV10, and partly on a structure that a learned potential relaxed, and DFT didn't.", "At its size, the gap in r²SCAN+rVV10 is typically 20 to 40% too narrow, by our tests, and can be under half the real one."]}, "run_times": {"this_property": ["r²SCAN single point, 2 runs (3 atoms): 3 s (144 k-points) and 5 s (567 k-points) on 4 vCPUs.", "r²SCAN single point with band energies, 2 runs (3 atoms, 384 k-points): 5 s (bands at 12 k-points) and 6 s (bands at 130 k-points) on 4 vCPUs (AMD EPYC).", "r²SCAN+SOC single point with band energies (3 atoms, 245 k-points, with a search for the band edges over many further k-points): 8 s on 4 vCPUs (AMD EPYC).", "Together these used 1.8 vCPU-minutes."]}}